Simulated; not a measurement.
{"formula": "YCuZn11", "space_group": "C2/m", "property": "optical response and colour of a metal", "method": {"name": "r²SCAN", "program": "dft", "known_error": "In our tests on 21 metals, its reflectance near 633 nm missed the measured one by 4 percentage points in the median, but by 19 to 28 in copper, TiN and AuAl₂, and in an earlier test by 38 in VN."}, "notes": ["The spectrum is that of independent particles, without local fields or spin–orbit coupling. The free electrons' damping isn't calculated, but taken as 0.1 eV. The transitions between bands are smeared by 0.1 eV, and their lifetimes, which would smooth peaks and dips, are left out.", "A reflectance is a flat surface's at normal incidence, and the colour is that of its mirror reflection in daylight. They and ε are means over polarisations. The film is free-standing and has that mean ε, and the sunlight is AM1.5G. The sphere is far smaller than the wavelength, and a value for a range is a mean over photon energy. The dip is the lowest clear local minimum from 390 to 750 nm, and its place is only rough.", "The lowest plasmon is taken as the first energy at which ε₁ rises through zero with an ε₂ under 2, or under 5 if that zero is sharp. The strongest peak of energy loss can lie far higher. Over 8 eV ε₁ often grazes zero, so the plasmon can be many eV wide, and another zero could have counted. Its energy hasn't been tested against measurement."], "structure": {"cell": {"a": 5.046, "b": 12.368, "c": 6.683, "beta": 112.16}, "sites": [["Y", "2a", 0, 0, 0], ["Cu", "2d", 0, 0.5, 0.5], ["Zn", "2c", 0, 0, 0.5], ["Zn", "4e", 0.25, 0.25, 0], ["Zn", "8j", 0.1067, 0.3918, 0.2207], ["Zn", "8j", 0.1878, 0.1749, 0.3564]], "relaxed_in": "r²SCAN", "starting_structure": "a calculated one from the Alexandria database"}, "values": {"unscreened_plasma_energy_of_free_electrons_eV": 5.8, "least_unscreened_plasma_energy_over_polarisations_eV": 5.15, "polarisation_of_plasmon_and_onset": "in the direction in which the crystal conducts best", "lowest_plasmon_eV": 12.39, "interband_onset_eV": null, "reflectance_percent": {"450 nm": 65, "550 nm": 60, "633 nm": 62, "650 nm": 62}, "permittivity_at_633_nm": {"ε1": -4.0, "ε2": 24}, "dip_in_reflectance": {"wavelength_nm": 570, "reflectance_percent": 59}, "interband_ε2": {"0.5 eV": 79, "0.75 eV": 51, "1 eV": 41, "1.25 eV": 30, "1.5 eV": 25, "2 eV": 24, "3 eV": 19, "5 eV": 5.3}, "plasmonic_quality_−ε1/ε2_at_633_nm": 0.16, "colour_CIELAB": {"L*": 82, "a*": 1, "b*": -4, "C*": 4}, "sunlight_absorbed_by_an_opaque_piece_percent": 31, "daylight_through_a_10_nm_film_percent": 16, "width_of_hyperbolic_range_eV": 0.0, "absorption_of_a_small_sphere_in_water_um2_per_um3": {"400 to 700 nm": 11, "700 to 1350 nm": 4.0}, "mean_interband_ε2_from_800_to_2500_nm": 42}, "ground_state": {"method": "r²SCAN", "program": "dft", "energy_above_hull_meV_per_atom": 9, "magnetic_order": "none"}, "notes_on_the_results": {"notes": ["The free electrons' plasma energy is 5.80 eV (6.9 along a, 5.2 perpendicular to the ab plane and 5.1 along b). The plasmon is given for light polarised in the direction in which the crystal conducts best. With the transitions between bands, the lowest plasmon lies at 12.39 eV, where that polarisation's ε₁ rises through zero and ε₂, with the free electrons' part, is 0.80.", "For light polarised in the direction in which the crystal conducts best, the ε₂ of the transitions between bands is already over 1 at 0.3 eV, the lowest energy that is looked at, so no onset is given. A clear window, in which it stays under 1 just above the plasmon, is looked for only where the plasmon lies under 5 eV.", "At 633 nm, by axis, ε is −11 + 17i at 5° from a, −1.8 + 29i nearly perpendicular to the ab plane and 0.85 + 28i along b. Depending on the polarisation, the reflectance runs from 58 to 66%, a contrast of 8 points.", "The absorption of a small sphere of it in water has no strong, clear peak between 0.5 and 5 eV, but rises to 70 μm² per μm³ by 5 eV. The sphere's plasmon needs ε₁ near −3.5 and a small ε₂.", "From 1.79 eV to 2.20 eV, ε₁ is negative for one polarisation and positive for another. But to count as hyperbolic it has to be larger in size than ε₂ in both, and no such range is 0.05 eV wide. Within that stretch it comes nearest at 2.12 eV, where ε is −6.0 + 15i at 5° from a and 1.1 + 30i nearly perpendicular to the ab plane."]}, "run_times": {"this_property": ["r²SCAN single point with independent-particle optics (13 atoms, 375 k-points, 149 bands, k·p interpolation between the k-points): 75 s on 16 vCPUs (AMD EPYC)."]}}